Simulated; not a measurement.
{"formula": "CsK2BAs2", "space_group": "C2/c", "property": "effective masses", "method": {"name": "r²SCAN+rVV10 without spin–orbit coupling or phonons, as the bare bands' conductivity masses, averaged over each edge's carriers at 300 K", "program": "The DFT code and BoltzTraP2 26.3.1", "known_error": "In our tests against HSE06 with spin–orbit coupling, r²SCAN's mean masses were 8% off for the electrons of 12 semiconductors and 13% off for the holes of nine, which were mostly too light."}, "notes": ["A carrier's mass is the harmonic mean over directions.", "The distance to the next band is the least at one k-point, among the states within 0.1 eV of the edge.", "Coordinates of k are in the reciprocal axes of the conventional cell.", "The remaining notes are on the crystal's structure and ground state.", "The gap in r²SCAN+rVV10 is typically 20 to 30% too narrow, by our tests."], "structure": {"cell": {"a": 10.238, "b": 8.921, "c": 9.317, "beta": 110.17}, "sites": [["Cs", "4e", 0, 0.156, 0.25], ["K", "8f", 0.2022, 0.4522, 0.9834], ["B", "4e", 0, 0.7708, 0.25], ["As", "8f", 0.1376, 0.2312, 0.6605]], "relaxed_in": "r²SCAN+rVV10", "starting_structure": "a calculated one, made by putting other elements into a structure from the Materials Project or the Crystallography Open Database and relaxing it with the learned potential PET-OMat"}, "values": {"electron_mass_mₑ": 0.49, "electron_masses_by_direction_mₑ": {"along b": 0.4, "at 9° from the normal to the ab plane": 0.5, "at 9° from a": 0.62}, "electron_density_of_states_mass_mₑ": 0.48, "effective_density_of_conduction_states_at_300_K_per_cm3": 8.4e+18, "conduction_bottom_at": "Γ", "distance_to_the_next_conduction_band_eV": 0.76, "hole_mass_mₑ": 1.2, "hole_masses_by_direction_mₑ": {"at 13° from a": 0.67, "along b": 1.5, "at 13° from the normal to the ab plane": 2.7}, "hole_density_of_states_mass_mₑ": 1.4, "effective_density_of_valence_states_at_300_K_per_cm3": 4.1e+19, "valence_top_at": "zone-boundary point k = (1, 0, 0)", "distance_to_the_next_valence_band_eV": 0.13}, "ground_state": {"method": "r²SCAN+rVV10", "program": "dft", "energy_above_hull_meV_per_atom": 10, "magnetic_order": "none"}, "run_times": {"this_property": ["r²SCAN+rVV10 single point with band energies, 6 runs (12 atoms, 30 k-points): from 9 s (bands at 25 k-points) to 44 s (bands at 320 k-points) on 16 vCPUs (Intel Xeon), summing to 2.6 min.", "BoltzTraP2, band interpolation and Boltzmann transport (12 atoms, 5 bands, 576 irreducible k-points): 17 s on 4 vCPUs (AMD EPYC).", "Together these used 43 vCPU-minutes."]}}